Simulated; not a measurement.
{"formula": "Hf3Ge2", "space_group": "P4/mbm", "property": "pair of antisites", "of": {"defect": "Ge and Hf on each other's sites", "ends_as": "another defect, in which an exchanged atom lies far from the site that it was given", "charge": 0}, "method": {"name": "r²SCAN supercell, relaxed in a fixed cell", "program": "dft", "known_error": "It wasn't checked against measurement; in seven tests a larger cell changed it by up to 0.34 eV, and may change it by more where the two atoms aren't neighbours or leave their sites."}, "notes": ["Two nearby atoms of unlike elements, from among Ge and Hf, were exchanged in a supercell of 60 atoms that repeats every 10.1 Å, and all atoms were relaxed in the fixed cell.", "An element's sites are numbered in the order in which the structure lists them.", "The values leave out spin–orbit coupling."], "structure": {"cell": {"a": 7.115, "c": 3.703}, "sites": [["Hf", "2a", 0, 0, 0], ["Hf", "4h", 0.1698, 0.6698, 0.5], ["Ge", "4g", 0.3692, 0.8692, 0]], "relaxed_in": "r²SCAN", "starting_structure": "a calculated one from the Materials Project"}, "values": {"energy_to_exchange_two_nearby_atoms_eV": 4.79}, "ground_state": {"method": "r²SCAN", "program": "dft", "energy_above_hull_meV_per_atom": 0, "magnetic_order": "none"}, "notes_on_the_results": {"notes": ["The cheapest pair is Ge–Hf1 (2.79 Å), whose exchange takes 4.79 eV.", "The exchanged Ge ends 1.4 Å from the site that it was given, so the energy is that of what the swap turns into, and not of a plain pair of antisites. The distances that shorten by 0.4 Å or more, to under 3.6 Å, are 1 Ge–Hf from 3.70 to 2.62 Å, 4 Ge–Hf from 3.23 to 2.74 Å, 1 Ge–Hf from 3.70 to 3.29 Å and 1 Ge–Hf from 3.94 to 3.38 Å. Besides, 1 Ge and 1 Hf move by 0.7 to 1.4 Å.", "A learned potential (PET-OMat) gave DFT its first guesses. It also pushed the atoms around this pair to look for other minima, and the lowest that it reached in that way led DFT to the form that counts. Also relaxed: Ge–Hf2 (2.84 Å), 0.37 eV higher; Ge–Hf2 (2.73 Å) from a pushed guess, 0.48 eV higher; Ge–Hf1 (2.79 Å) from its first guess, 0.57 eV higher; Ge–Hf2 (2.73 Å) from its first guess, 0.61 eV higher. That comparison is only on the relaxation's coarser k-points."]}, "run_times": {"this_property": ["The learned potential PET-OMat, relaxations of a supercell with an antisite pair (60 atoms, 3 defect positions): 38 s on 16 vCPUs (Intel Xeon).", "r²SCAN relaxation in a fixed cell, 6 runs (60 atoms, 3×3×3 k-mesh): from 3.7 min (6 steps) to 7.8 min (7 steps) on 16 vCPUs (AMD EPYC), summing to 31 min.", "r²SCAN single point, 2 runs (10 atoms): 11 s (162 k-points) and 26 s (768 k-points) on 4 vCPUs (AMD EPYC).", "r²SCAN single point (60 atoms, 128 k-points): 13 min on 16 vCPUs (AMD EPYC).", "Together these used 12 vCPU-hours.", "Its runs, timed or not, include those on the perfect crystal."]}}